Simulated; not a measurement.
{"formula": "SrScAsH2", "space_group": "Cmcm", "property": "plasma frequency and Fermi velocity", "method": {"name": "r²SCAN", "program": "The DFT code and BoltzTraP2 26.3.1", "known_error": "In our tests on 28 metals, its plasma frequencies missed the measured ones by 13% in the median and were mostly too high, most of all in the magnets Fe and FeSn, at 1.7 and 2.6 times the measured."}, "caution": "Some of these results are doubtful; see the notes after them.", "structure": {"cell": {"a": 3.881, "b": 11.966, "c": 7.352}, "sites": [["Sr", "4c", 0, 0.2692, 0.25], ["Sc", "4a", 0, 0, 0], ["As", "4c", 0, 0.5442, 0.25], ["H", "8f", 0, 0.1669, 0.5578]], "relaxed_in": "r²SCAN", "starting_structure": "a calculated one from the Alexandria database"}, "values": {"plasma_frequency_eV": null, "rms_fermi_velocity_1e5_m_per_s": null, "resistivity_times_mean_free_path_1e-16_ohm_m2": null}, "ground_state": {"method": "r²SCAN", "program": "dft", "energy_above_hull_meV_per_atom": 0, "magnetic_order": "none"}, "notes_on_the_results": {"notes": ["The sums over the Fermi surface are at 300 K, without spin–orbit coupling. The plasma frequency is Drude's, unscreened. All electrons are taken to have one mean free path λ, which isn't calculated. Correlations that make electrons heavier are left out. The figures below failed a check, so they are only a guide, and aren't given as values.", "The plasma frequency is 0.46 eV along c, 0.23 along a and 0.04 along b, with a root mean square of 0.30. The root-mean-square velocity is 4.37 × 10⁵ m/s. On their own k-mesh, these sums have 0.003 states per eV and atom at the Fermi level.", "The resistivity times λ is 1200 × 10⁻¹⁶ Ω m² along c, 3400 along a and 75000 along b, with a harmonic mean of 2700. A product of over 999 isn't given as a value, since it is only rough, and the k-mesh's noise can make it far too low.", "With under 0.02 states per eV and atom at the Fermi level the sums are unsure, since the k-meshes may miss or misjudge such small pockets of carriers. The valence and conduction bands overlap by next to nothing, if at all, so the number of carriers depends strongly on the temperature.", "These figures aren't quite converged: between the two densest k-meshes that were used, the lowest, the middle and the highest plasma frequency differ by 0.00, 0.01 and 0.02 eV, and their root mean square by 3%.", "A plasma frequency under 0.2 eV may be mostly the k-mesh's noise.", "A check of the slopes at some points suggests that the interpolation makes the plasma frequency about 4% too low.", "The remaining notes are on the crystal's structure and ground state.", "The ground state's bands, in r²SCAN, touch or overlap only slightly, and that functional can close a real gap."]}, "run_times": {"this_property": ["r²SCAN single point with band energies, 15 runs (10 atoms, 300 k-points): from 7 s (bands at 88 k-points) to 32 s (bands at 2,603 k-points) on 16 vCPUs (AMD EPYC), summing to 4.1 min.", "BoltzTraP2, band interpolation and Boltzmann transport, 4 runs (10 atoms, 3 bands): from 2 s (204 irreducible k-points) to 10 s (1,367 irreducible k-points) on 4 vCPUs (AMD EPYC), summing to 19 s.", "BoltzTraP2, band interpolation and Boltzmann transport, 2 runs (10 atoms, 3 bands): 41 s (3,678 irreducible k-points) and 6.0 min (10,413 irreducible k-points) on 32 vCPUs (Intel Xeon).", "Together these used 4.6 vCPU-hours."]}}